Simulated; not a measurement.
{"formula": "Rb2KVI6", "space_group": "R-3", "property": "Bader charges", "method": {"name": "r²SCAN+U+rVV10 (U = 1 eV on V), with Bader's analysis of the density", "program": "our DFT code", "known_error": "In our tests on over 100 crystals, our DFT code's and VASP's mean charges of an element differed by 0.01 e in the median, and by about 0.3 e at most, in perchlorates, where our DFT code's match a calculation with all the electrons."}, "notes": ["A Bader charge is not an oxidation state: in a salt it's usually smaller, and in an alloy it also counts how the atoms share the space.", "Our own script averages the atoms' charges, and gives any maximum of the density on a bond between two like atoms of a non-metal or metalloid to those atoms.", "The values leave out spin–orbit coupling.", "The remaining notes are on the crystal's structure and ground state.", "In our tests on five chlorides and bromides, the gap in r²SCAN with a U was up to 1.5 eV too narrow.", "With spin–orbit coupling a gap in r²SCAN+U+rVV10 is usually too narrow, so it needn't be nearer the real one than the gap without.", "r²SCAN+U+rVV10 can choose the wrong magnetic order, or give one to a crystal that really has none."], "caution": "The crystal's structure or ground state is in some doubt; see the notes after the results.", "structure": {"cell": {"a": 8.726, "c": 19.224}, "sites": [["Rb", "6c", 0, 0, 0.2556], ["K", "3a", 0, 0, 0], ["V", "3b", 0, 0, 0.5], ["I", "18f", 0.0452, 0.4385, 0.2489]], "relaxed_in": "r²SCAN+U+rVV10 (U = 1 eV on V)", "starting_structure": "a calculated one from the Alexandria database"}, "values": {"mean_charges_e": {"Rb": 0.85, "K": 0.81, "V": 1.48, "I": -0.67}, "mean_basin_volumes_Å3": {"Rb": 32.2, "K": 21.7, "V": 11.7, "I": 53.7}}, "ground_state": {"method": "r²SCAN+U+rVV10", "program": "our DFT code", "energy_above_hull_meV_per_atom": 42, "magnetic_order": "ferromagnetic", "kind_of_order_is_decided_in_this_method": false}, "notes_on_the_results": {"notes": ["The remaining notes are on the crystal's structure and ground state.", "The magnetic order is undecided, since the lowest states are too close to rank with confidence. The spins lie 8.2 Å or more apart and hardly couple, so they would be paramagnetic at all but the lowest temperatures.", "The gap depends on the order: in r²SCAN+U+rVV10 and on the same k-points, another state, with opposed spins and no net moment, has a gap that is 0.05 eV wider."]}, "run_times": {"this_property": ["Our DFT code, r²SCAN+U+rVV10 single point with Bader charges (10 atoms, 256 k-points, spin-polarised): 57 s on 16 vCPUs (Intel Xeon)."]}}